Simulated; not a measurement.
{"formula": "RuAuZn2", "space_group": "P4/mmm", "property": "Mössbauer parameters", "of": {"nucleus": "99Ru"}, "method": {"name": "r²SCAN", "program": "dft", "known_error": "In our tests its isomer shifts missed 11 measured ones by 0.06 mm/s on average, of a range of 1.9."}, "notes": ["The parameters are for atoms at rest. Velocities are for the γ ray of 89.4 keV. The coupling is eQVzz, for the excited level's tabulated quadrupole moment Q of +231 mb (Stone, IAEA, INDC(NDS)-0833, 2021).", "The hyperfine field rests on the calculated magnetic order, leaves out its orbital and dipolar parts, which can be as large, and isn't given as a value. In our tests on two oxides, with parallel spins, it was 0.9 and 2.9 times the measured one.", "The isomer shift is against Ru metal, from the density at the nucleus by a straight line that is fitted to the measured shifts of 11 sites. Four of those are complex ions, which we calculated in salts of our own choice. We haven't compared this nucleus's calculated couplings with measured ones.", "Spin–orbit coupling is left out, which can move the gradients at and beside Au. In our tests it moved some heavy elements' by next to nothing, and Bi's in Bi₂Se₃ by over half.", "The gradients are those of the magnetic state, whose order, uneven filling of the orbitals or slight distortion can give a site a gradient or an asymmetry that the structure's symmetry forbids."], "caution": "The crystal's structure or ground state is in some doubt; see the notes after the results.", "values": {"sites": {"Ru": {"isomer_shift_mm_per_s": -0.64, "quadrupole_coupling_mm_per_s": 0.15, "Vzz_1e21_V_per_m2": 1.91, "asymmetry": 0, "Vzz_axis": "along c", "contact_hyperfine_field_T": null}}}, "structure": {"cell": {"a": 3.125, "c": 5.898}, "sites": [["Ru", "1a", 0, 0, 0], ["Au", "1b", 0, 0, 0.5], ["Zn", "2h", 0.5, 0.5, 0.2291]], "relaxed_in": "r²SCAN", "starting_structure": "a calculated one from the Alexandria database"}, "ground_state": {"method": "r²SCAN", "program": "dft", "energy_above_hull_meV_per_atom": 67, "magnetic_order": "ferromagnetic", "kind_of_order_is_decided_in_this_method": false}, "notes_on_the_results": {"notes": ["At Ru the calculation gives a contact hyperfine field of −5.5 T, counted as positive along the crystal's net spin moment.", "By Löwdin's projections, Ru's d orbitals hold 7.94 electrons, and dxy + dx²−y² − (dxz + dyz)/2 − dz² is −0.03, with z along the axis of Vzz. These counts move charge from anions to cations, so they compare only between sites with like neighbours, and to about 0.03 electron. A positive imbalance makes Vzz more positive, but uneven p orbitals, which aren't counted, often outweigh it.", "The remaining notes are on the crystal's structure and ground state.", "Another structure of this formula, one from Alexandria in space group P4/mmm too but with its atoms arranged differently, lies 61 meV per atom below the crystal.", "The magnetic order is undecided, since the lowest states are too close to rank with confidence. DFT often gives a metal weak moments that the real one lacks, so this one's may not be real."]}, "run_times": {"this_property": ["r²SCAN single point with electric field gradients, 2 runs (4 atoms, spin-polarised): 40 s (6,776 k-points) and 1.8 min (16,848 k-points) on 16 vCPUs (Intel Xeon).", "r²SCAN single point (4 atoms, 3,584 k-points, spin-polarised): 1.8 min on 4 vCPUs (Intel Xeon).", "Together these used 46 vCPU-minutes."]}}